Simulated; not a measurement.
{"formula": "Ti4CuSnC2", "space_group": "P-6m2", "property": "optical response and colour of a metal", "method": {"name": "r²SCAN", "program": "dft", "known_error": "In our tests on 21 metals, its reflectance near 633 nm missed the measured one by 4 percentage points in the median, but by 19 to 28 in copper, TiN and AuAl₂, and in an earlier test by 38 in VN."}, "notes": ["The spectrum is that of independent particles, without local fields or spin–orbit coupling. The free electrons' damping isn't calculated, but taken as 0.1 eV. The transitions between bands are smeared by 0.1 eV, and their lifetimes, which would smooth peaks and dips, are left out.", "A reflectance is a flat surface's at normal incidence, and the colour is that of its mirror reflection in daylight. They and ε are means over polarisations. The film is free-standing and has that mean ε, and the sunlight is AM1.5G. The sphere is far smaller than the wavelength, and a value for a range is a mean over photon energy. The dip is the lowest clear local minimum from 390 to 750 nm, and its place is only rough.", "These are the figures of the magnetic order that is given, and can change much with that order. The plasma energy and colour can be far off if the moments are false.", "The lowest plasmon is taken as the first energy at which ε₁ rises through zero with an ε₂ under 2, or under 5 if that zero is sharp. The strongest peak of energy loss can lie far higher. Over 8 eV ε₁ often grazes zero, so the plasmon can be many eV wide, and another zero could have counted. Its energy hasn't been tested against measurement."], "caution": "The crystal's structure or ground state is in some doubt; see the notes after the results.", "values": {"unscreened_plasma_energy_of_free_electrons_eV": 3.49, "least_unscreened_plasma_energy_over_polarisations_eV": 2.43, "polarisation_of_plasmon_and_onset": "across c", "lowest_plasmon_eV": 15.6, "interband_onset_eV": null, "reflectance_percent": {"450 nm": 47, "550 nm": 46, "633 nm": 49, "650 nm": 48}, "permittivity_at_633_nm": {"ε1": 4.7, "ε2": 20}, "dip_in_reflectance": {"wavelength_nm": 480, "reflectance_percent": 43}, "interband_ε2": {"0.5 eV": 43, "0.75 eV": 42, "1 eV": 41, "1.25 eV": 27, "1.5 eV": 17, "2 eV": 20, "3 eV": 16, "5 eV": 11}, "colour_CIELAB": {"L*": 74, "a*": 3, "b*": 0, "C*": 4}, "sunlight_absorbed_by_an_opaque_piece_percent": 47, "daylight_through_a_10_nm_film_percent": 28, "width_of_hyperbolic_range_eV": 0.0, "absorption_of_a_small_sphere_in_water_um2_per_um3": {"400 to 700 nm": 13, "700 to 1350 nm": 6.4}, "mean_interband_ε2_from_800_to_2500_nm": 33}, "structure": {"cell": {"a": 3.099, "c": 13.359}, "sites": [["Ti", "2g", 0, 0, 0.3246], ["Ti", "2h", "1/3", "2/3", 0.1528], ["Cu", "1a", 0, 0, 0], ["Sn", "1d", "1/3", "2/3", 0.5], ["C", "2i", "2/3", "1/3", 0.2399]], "relaxed_in": "r²SCAN", "starting_structure": "a calculated one from the Open Quantum Materials Database"}, "ground_state": {"method": "r²SCAN", "program": "dft", "energy_above_hull_meV_per_atom": 90, "magnetic_order": "ferromagnetic", "kind_of_order_is_decided_in_this_method": false}, "notes_on_the_results": {"notes": ["The free electrons' plasma energy is 3.49 eV (3.9 across c and 2.4 along c). The plasmon is given for light polarised across c, where the crystal conducts best. That polarisation's ε₁ first rises through zero at 0.71 eV, but with an ε₂ of 39 that is too damped to count as a plasmon. The lowest zero that is sharp, or has little loss, is the plasmon at 15.60 eV.", "Up to 8 eV, the mean ε₂ of the transitions between bands has a local peak of 17 at 2.9 eV. For light polarised across c, the ε₂ of the transitions between bands is already over 1 at 0.3 eV, the lowest energy that is looked at, so no onset is given. A clear window, in which it stays under 1 just above the plasmon, is looked for only where the plasmon lies under 5 eV.", "At 633 nm, by axis, ε is 5.3 + 25i across c and 3.7 + 10i along c. Depending on the polarisation, it reflects 54% across c and 38% along c, a contrast of 16 points.", "The absorption of a small sphere of it in water has no strong, clear peak between 0.5 and 5 eV, but rises to 46 μm² per μm³ by 5 eV. The sphere's plasmon needs ε₁ near −3.5 and a small ε₂.", "From 3.35 eV to 3.92 eV, ε₁ is negative for one polarisation and positive for another, and that is the widest of several such stretches. But to count as hyperbolic it has to be larger in size than ε₂ in both, and no such range is 0.05 eV wide. Within that stretch it comes nearest at 3.68 eV, where ε is −1.6 + 14i across c and 5.7 + 11i along c.", "The remaining notes are on the crystal's structure and ground state.", "The magnetic order is undecided, since a rougher run with opposed spins, which are slight within the atomic spheres, ended near or below parallel spins and wasn't followed up. DFT often gives a metal weak moments that the real one lacks, so this one's may not be real."]}, "run_times": {"this_property": ["r²SCAN single point with independent-particle optics (8 atoms, 1,024 k-points, 101 bands, k·p interpolation between the k-points, spin-polarised): 5.1 min on 4 vCPUs (Intel Xeon)."]}}